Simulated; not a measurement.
{"formula": "Sc3Rh2Al9", "space_group": "Immm", "property": "optical response and colour of a metal", "method": {"name": "r²SCAN", "program": "dft", "known_error": "In our tests on 21 metals, its reflectance near 633 nm missed the measured one by 4 percentage points in the median, but by 19 to 28 in copper, TiN and AuAl₂, and in an earlier test by 38 in VN."}, "notes": ["The spectrum is that of independent particles, without local fields or spin–orbit coupling. The free electrons' damping isn't calculated, but taken as 0.1 eV. The transitions between bands are smeared by 0.1 eV, and their lifetimes, which would smooth peaks and dips, are left out.", "A reflectance is a flat surface's at normal incidence, and the colour is that of its mirror reflection in daylight. They and ε are means over polarisations. The film is free-standing and has that mean ε, and the sunlight is AM1.5G. The sphere is far smaller than the wavelength, and a value for a range is a mean over photon energy.", "The lowest plasmon is taken as the first energy at which ε₁ rises through zero with an ε₂ under 2, or under 5 if that zero is sharp. The strongest peak of energy loss can lie far higher. Over 8 eV ε₁ often grazes zero, so the plasmon can be many eV wide, and another zero could have counted. Its energy hasn't been tested against measurement."], "structure": {"cell": {"a": 4.191, "b": 9.518, "c": 11.822}, "sites": [["Sc", "2a", 0, 0, 0], ["Sc", "4i", 0, 0, 0.2911], ["Rh", "4h", 0, 0.1678, 0.5], ["Al", "2d", 0.5, 0, 0.5], ["Al", "8l", 0, 0.2866, 0.1358], ["Al", "8l", 0, 0.3651, 0.357]], "relaxed_in": "r²SCAN", "starting_structure": "a calculated one from the Alexandria database"}, "values": {"unscreened_plasma_energy_of_free_electrons_eV": 3.05, "least_unscreened_plasma_energy_over_polarisations_eV": 2.66, "polarisation_of_plasmon_and_onset": "along a", "lowest_plasmon_eV": 15.77, "interband_onset_eV": null, "reflectance_percent": {"450 nm": 51, "550 nm": 54, "633 nm": 54, "650 nm": 55}, "permittivity_at_633_nm": {"ε1": 1.2, "ε2": 22}, "interband_ε2": {"0.5 eV": 32, "0.75 eV": 39, "1 eV": 35, "1.25 eV": 37, "1.5 eV": 33, "2 eV": 22, "3 eV": 15, "5 eV": 11}, "colour_CIELAB": {"L*": 78, "a*": -1, "b*": 3, "C*": 3}, "sunlight_absorbed_by_an_opaque_piece_percent": 43, "daylight_through_a_10_nm_film_percent": 21, "width_of_hyperbolic_range_eV": 0.0, "absorption_of_a_small_sphere_in_water_um2_per_um3": {"400 to 700 nm": 14, "700 to 1350 nm": 4.1}, "mean_interband_ε2_from_800_to_2500_nm": 36}, "ground_state": {"method": "r²SCAN", "program": "dft", "energy_above_hull_meV_per_atom": 84, "magnetic_order": "none"}, "notes_on_the_results": {"notes": ["The free electrons' plasma energy is 3.05 eV (3.4 along a, 2.7 along b and 3.0 along c). The plasmon is given for light polarised along a, where the crystal conducts best. That polarisation's ε₁ first rises through zero at 0.52 eV, but with an ε₂ of 48 that is too damped to count as a plasmon. The lowest zero that is sharp, or has little loss, is the plasmon at 15.77 eV.", "Up to 8 eV, the mean ε₂ of the transitions between bands has a local peak of 39 at 0.8 eV. For light polarised along a, the ε₂ of the transitions between bands is already over 1 at 0.3 eV, the lowest energy that is looked at, so no onset is given. A clear window, in which it stays under 1 just above the plasmon, is looked for only where the plasmon lies under 5 eV.", "At 633 nm, by axis, ε is 5.7 + 23i along a, −3.2 + 26i along b and 1.2 + 18i along c. Depending on the polarisation, it reflects 52% along a, 60% along b and 51% along c, a contrast of 9 points.", "The absorption of a small sphere of it in water has no strong, clear peak between 0.5 and 5 eV, but rises to 51 μm² per μm³ by 5 eV. The sphere's plasmon needs ε₁ near −3.5 and a small ε₂.", "From 1.76 eV to 4.12 eV, ε₁ is negative for one polarisation and positive for another, and that is the widest of several such stretches. But to count as hyperbolic it has to be larger in size than ε₂ in both, and no such range is 0.05 eV wide. Within that stretch it comes nearest at 1.88 eV, where ε is 4.9 + 20i along a, −5.6 + 29i along b and 0.48 + 19i along c."]}, "run_times": {"this_property": ["r²SCAN single point with independent-particle optics (14 atoms, 288 k-points, 144-point k-mesh for the optics, 143 bands, k·p interpolation between the k-points): 94 s on 4 vCPUs (AMD EPYC)."]}}